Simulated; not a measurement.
{"formula": "SrAs2O6", "space_group": "P6_3/mcm", "property": "surface energy and band edges", "of": {"face": "(1 0 -1 2)", "termination": "2 O, with As at 0.47 Å beneath it as cut"}, "method": {"name": "r²SCAN on a slab, with HSE06 for the band edges that are marked so", "program": "dft", "known_error": "In our tests on ten faces, ionisation energies were on average 0.4 eV off in HSE06 and 0.8 in r²SCAN, and up to 1.1 and 1.7 too low (MgO), and seven faces' affinities 0.3 and 0.4 eV off on average, and up to 0.9 and 1.2; the surface energy is untested."}, "notes": ["The band edges are the crystal's own, and leave out the face's states in the gap.", "The cut breaks 6.0 As–O (1.84 Å) and 6.0 Sr–O (2.52 Å) bonds per nm², for the two new faces together.", "The slab is bare and stoichiometric. A learned potential (PET-OMat) chose its cut and starting positions, from which r²SCAN relaxed it, with its middle held. A reconstruction may have been missed.", "The remaining notes are on the crystal's structure and ground state.", "The gap in r²SCAN is typically 20 to 30% too narrow, by our tests."], "structure": {"cell": {"a": 4.868, "c": 10.926}, "sites": [["Sr", "2a", 0, 0, 0.25], ["As", "4d", "1/3", "2/3", 0], ["O", "12k", 0.3826, 0, 0.0949]], "relaxed_in": "r²SCAN", "starting_structure": "a calculated one from the Materials Project", "slab": {"atoms": 108, "thickness_A": 20.0, "surface_cell": {"a": 4.87, "b": 13.8, "gamma": 90.0}}}, "values": {"surface_energy_J_per_m2": 0.75, "ionisation_energy_eV": 7.92, "electron_affinity_eV": 3.53, "ionisation_energy_hse06_eV": 8.76, "electron_affinity_hse06_eV": 3.18, "gap_at_face_eV": 3.68, "filled_surface_states_above_valence_top_eV": 0.71, "tensile_surface_stress_averaged_over_directions_N_per_m": 0.8, "outer_atoms_move_out_from_slab_middle_A": {"O": {"least": -0.08, "greatest": 0.02}}}, "ground_state": {"method": "r²SCAN", "program": "dft", "energy_above_hull_meV_per_atom": 0, "magnetic_order": "none"}, "run_times": {"this_property": ["The learned potential PET-OMat, first guess at the structure, which DFT may not use (18 atoms): 10 s on 4 vCPUs (Intel Xeon).", "The learned potential PET-OMat, screening and relaxations of candidate slabs, 3 runs (at most 128 atoms): from 2.4 min (1 face) to 10 min (14 faces) on 16 vCPUs (AMD EPYC), summing to 15 min.", "r²SCAN relaxation in a fixed cell, 8 runs (8 k-points, cell with vacuum): from 34 s (54 atoms, 5 steps) to 2.2 min (90 atoms, 5 steps) on 16 vCPUs, summing to 9.2 min.", "r²SCAN single point, 11 runs (cell with vacuum): from 14 s (72 atoms, 3 k-points) to 83 s (108 atoms, 10 k-points) on 16 vCPUs (Intel Xeon), summing to 7.1 min.", "r²SCAN single point, 4 runs: from 26 s (18 atoms, 60 k-points) to 51 s (54 atoms, 6 k-points, cell with vacuum) on 4 vCPUs (Intel Xeon), summing to 2.6 min.", "r²SCAN single point with band energies, 4 runs (10 k-points, cell with vacuum): from 68 s (90 atoms, bands at 18 k-points) to 3.7 min (108 atoms, bands at 18 k-points) on 16 vCPUs (Intel Xeon), summing to 9.8 min.", "r²SCAN single point with band energies, 2 runs (18 atoms, bands at 1 k-point): 10 s (50 k-points) and 15 s (32 k-points) on 4 vCPUs (Intel Xeon).", "HSE06 single point with band energies (18 atoms, 32 k-points, bands at 2 k-points): 17 s on 16 vCPUs (AMD EPYC).", "HSE06 single point, 4 runs (cell with vacuum): from 86 s to 5.1 min (both of those: 54 atoms, 6 k-points) on 16 vCPUs (Intel Xeon), summing to 11 min.", "Together these used 14 vCPU-hours.", "These runs were for 4 cuts of its faces together."]}}